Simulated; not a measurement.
{"formula": "Y2Co3Al14", "space_group": "P6_3/mmc", "property": "Bader charges", "method": {"name": "r²SCAN, with Bader's analysis of the density", "program": "our DFT code", "known_error": "In our tests on over 100 crystals, our DFT code's and VASP's mean charges of an element differed by 0.01 e in the median, and by about 0.3 e at most, in perchlorates, where our DFT code's match a calculation with all the electrons."}, "notes": ["Sites are numbered by element in the order of the structure's list, and are given only where an element's atoms differ by 0.05 e or more.", "A Bader charge is not an oxidation state: in a salt it's usually smaller, and in an alloy it also counts how the atoms share the space.", "Our own script averages the atoms' charges, and gives any maximum of the density on a bond between two like atoms of a non-metal or metalloid to those atoms.", "Electrons between the atoms, as in an electride, count as an atom's unless the density has a maximum there."], "values": {"mean_charges_e": {"Y": 1.53, "Co": -4.04, "Al": 0.65}, "charges_of_unlike_sites_e": {"Al1": 0.71, "Al2": 0.56, "Al3": 0.71}, "mean_basin_volumes_Å3": {"Y": 15.9, "Co": 28.1, "Al": 12.8}}, "structure": {"cell": {"a": 8.847, "c": 8.708}, "sites": [["Y", "2b", 0, 0, 0.25], ["Y", "2c", "1/3", "2/3", 0.25], ["Co", "6g", 0.5, 0, 0], ["Al", "4f", "1/3", "2/3", 0.5967], ["Al", "12j", 0.3736, 0.0347, 0.25], ["Al", "12k", 0.1716, 0.3432, 0.0214]], "relaxed_in": "r²SCAN", "starting_structure": "a calculated one from the Alexandria database"}, "ground_state": {"method": "r²SCAN", "program": "our DFT code", "energy_above_hull_meV_per_atom": 0, "magnetic_order": "none"}, "run_times": {"this_property": ["Our DFT code, r²SCAN single point with Bader charges (38 atoms, 6×6×6 k-mesh): 85 s on 16 vCPUs (AMD EPYC)."]}}